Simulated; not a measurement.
{"formula": "Sr", "space_group": "Fm-3m", "property": "relaxed structure and ground state", "method": {"name": "PBE0", "program": "dft", "in_general": "The crystal is relaxed with density functional theory in a plane-wave PAW code, using PBE0, a hybrid functional with a quarter of exact exchange, with spin. DFT starts from a learned potential's guess (PET-MAD or PET-OMat) where that lies near the starting structure, and from the starting structure too where the guess goes far. A few collinear magnetic orders are tried wherever a moment survives, and the relaxation keeps the starting symmetry unless such an order lowers it. All this is at 0 K, for perfectly ordered crystals, without zero-point energy, spin–orbit coupling, a Hubbard U or long-range dispersion forces. Here r²SCAN relaxes each crystal first and searches its magnetic orders. PBE0 then relaxes it again on a coarser k-mesh, and its energy is corrected to the usual mesh by the change that r²SCAN shows between the two. In HSE06, where we tested it, that leaves an error of about 2 meV per atom in an insulator, and up to 20 in a metal. Where both functionals give a crystal no moments and a gap of over 0.15 eV, and r²SCAN shows that the coarser mesh displaces its structure, that is corrected in the same way."}, "structure": {"cell": {"a": 6.063}, "sites": [["Sr", "4a", 0, 0, 0]], "relaxed_in": "PBE0", "starting_structure": "a measured one from the Crystallography Open Database", "before_relaxation": {"space_group": "Fm-3m", "cell": {"a": 6.085}, "sites": [["Sr", "4a", 0, 0, 0]]}}, "values": {"volume_Å3_per_atom": 55.71, "density_g_per_cm3": 2.61, "formation_energy_eV_per_atom": 0.0, "band_gap_eV": 0.0, "magnetic_order": "none"}, "measured": ["Measured at an unlisted temperature: a = 6.085 Å (Wyckoff, Crystal Structures, volume 1, 1963; COD 9008484). The relaxed volume is 1.1% smaller."], "notes_on_the_results": {"notes": ["Relaxed Sr: space group Fm-3m, 1 atom in the primitive cell, 55.71 Å³ per atom, 2.61 g/cm³", "Neighbours: Sr has 12 Sr at 4.29 Å [cuboctahedron].", "Formation energy: 0.000 eV per atom, from fcc Sr (space group Fm-3m).", "Magnetism: no moments. r²SCAN gives moments, which didn't survive in PBE0. Weak ones can be lost as a run starts, so that isn't certain.", "r²SCAN had relaxed the crystal to 57.20 Å³ per atom.", "Band gap (PBE0): none, as the valence and conduction bands overlap, by at least 0.45 eV."]}, "run_times": {"this_calculation": ["r²SCAN single point, 5 runs (1 atom): from 4 s (1,024 k-points, light settings) to 7 s (16×16×16 k-mesh) on 4 vCPUs, summing to 28 s.", "r²SCAN relaxation, 4 runs (1 atom): from 8 s (15×15×15 k-mesh, 4 steps) to 16 s (15×15×15 k-mesh, spin-polarised, 2 steps) on 4 vCPUs (Intel Xeon), summing to 50 s.", "PBE0 single point, 3 runs (1 atom): from 4 s (7×7×7 k-mesh) to 34 s (9×9×9 k-mesh, spin-polarised) on 16 vCPUs (AMD EPYC), summing to 56 s.", "PBE0 single point (1 atom, 9×9×9 k-mesh): 10 s on 16 vCPUs (AMD EPYC).", "PBE0 relaxation (1 atom, 9×9×9 k-mesh, 4 steps): 17 s on 16 vCPUs (AMD EPYC).", "r²SCAN single point with band energies (1 atom, 9×9×9 k-mesh, bands at 132 k-points): 7 s on 4 vCPUs (Intel Xeon).", "Together these used 28 vCPU-minutes."]}}